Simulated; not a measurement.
{"formula": "TiNiZn2", "space_group": "F-43m", "property": "Bader charges", "method": {"name": "r²SCAN, with Bader's analysis of the density", "program": "our DFT code", "known_error": "In our tests on over 100 crystals, our DFT code's and VASP's mean charges of an element differed by 0.01 e in the median, and by about 0.3 e at most, in perchlorates, where our DFT code's match a calculation with all the electrons."}, "notes": ["Sites are numbered by element in the order of the structure's list, and are given only where an element's atoms differ by 0.05 e or more.", "A Bader charge is not an oxidation state: in a salt it's usually smaller, and in an alloy it also counts how the atoms share the space.", "Our own script averages the atoms' charges, and gives any maximum of the density on a bond between two like atoms of a non-metal or metalloid to those atoms.", "Electrons between the atoms, as in an electride, count as an atom's unless the density has a maximum there."], "structure": {"cell": {"a": 5.944}, "sites": [["Ti", "4a", 0, 0, 0], ["Ni", "4c", 0.25, 0.25, 0.25], ["Zn", "4b", 0.5, 0.5, 0.5], ["Zn", "4d", 0.75, 0.75, 0.75]], "relaxed_in": "r²SCAN", "starting_structure": "a calculated one from the Open Quantum Materials Database"}, "values": {"mean_charges_e": {"Ti": 1.31, "Ni": -0.88, "Zn": -0.21}, "charges_of_unlike_sites_e": {"Zn1": -0.1, "Zn2": -0.33}, "mean_basin_volumes_Å3": {"Ti": 10.2, "Ni": 15.2, "Zn": 13.6}}, "ground_state": {"method": "r²SCAN", "program": "our DFT code", "energy_above_hull_meV_per_atom": 22, "magnetic_order": "none"}, "run_times": {"this_property": ["Our DFT code, r²SCAN single point with Bader charges (4 atoms, 16×16×16 k-mesh): 15 s on 4 vCPUs (AMD EPYC)."]}}